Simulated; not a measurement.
{"formula": "Ca2UO5", "space_group": "P2_1/c", "property": "relaxed structure and formation energy", "method": {"name": "r²SCAN", "program": "dft", "known_error": "On compounds of Pa to Cm in our tests, with or without rVV10, it missed over 50 measured formation enthalpies by 0.07 to 0.08 eV per atom and 147 volumes by 2.2% on average. Its competing phases and elements may have used any of our builds. Put on one zero, their energies agreed within 0.13 meV per atom in nine of ten, but about one magnetic run in fifty ended in another state."}, "notes": ["A learned potential took the relaxation's first steps, and DFT finished it. No distortion of lower symmetry was looked for, except any that an order of spins or orbitals brings, so the crystal may be unstable against one.", "The values with spin–orbit coupling rest on a further run, with no atom moved. All the others leave it out. With Pa to Cm we haven't tested the coupling's effect on the formation energy against measurement, and it can differ much between functionals and between programs.", "The hull is built from a list of measured and predicted phases of these elements, in the same method. Most of those were relaxed by a learned potential and then loosely by DFT, which in a few left the potential's cell as it was.", "In our tests the cohesive energies of Th to Cm missed by up to 1 eV per atom.", "A label such as Ca1 counts that element's sites, in the structure's order.", "The formation energy is relative to fcc Ca, α-U and O₂ molecules.", "Our list of phases has no other structure of this formula, so none was compared.", "Uranium has no stable isotope, so this crystal is radioactive.", "Where empty 5f levels set the gap, that in r²SCAN can be far narrower than a hybrid functional's, and we haven't tested it against measurement.", "With spin–orbit coupling a gap in r²SCAN is usually too narrow, so it needn't be nearer the real one than the gap without."], "structure": {"cell": {"a": 7.895, "b": 5.453, "c": 11.4, "beta": 108.18}, "sites": [["Ca", "4e", 0.1531, 0.007, 0.3617], ["Ca", "4e", 0.3465, 0.5594, 0.182], ["U", "2a", 0, 0, 0], ["U", "2b", 0.5, 0, 0], ["O", "4e", 0.0531, 0.6715, 0.6733], ["O", "4e", 0.1174, 0.1929, 0.5706], ["O", "4e", 0.2497, 0.6836, 0.5032], ["O", "4e", 0.3788, 0.219, 0.8561], ["O", "4e", 0.4826, 0.7445, 0.8679]], "relaxed_in": "r²SCAN", "before_relaxation": {"source": "a calculated one from the Materials Project", "space_group": "P2_1/c", "cell": {"a": 7.883, "b": 5.464, "c": 11.404, "beta": 107.99}, "sites": [["Ca", "4e", 0.1536, 0.0061, 0.3626], ["Ca", "4e", 0.346, 0.5595, 0.1823], ["U", "2a", 0, 0, 0], ["U", "2b", 0.5, 0, 0], ["O", "4e", 0.0524, 0.67, 0.6729], ["O", "4e", 0.1167, 0.1915, 0.5704], ["O", "4e", 0.2498, 0.6811, 0.5038], ["O", "4e", 0.3797, 0.219, 0.8562], ["O", "4e", 0.4815, 0.7436, 0.8684]]}}, "values": {"formation_energy_eV_per_atom": -3.417, "energy_above_hull_meV_per_atom": 26, "cohesive_energy_eV_per_atom": 6.4, "band_gap_eV": 2.37, "gap_is_direct": false, "least_direct_gap_eV": 2.42, "density_g_per_cm3": 5.67, "volume_Å3_per_atom": 14.57, "magnetic_order": "none", "formation_energy_with_spin_orbit_eV_per_atom": -3.449, "band_gap_with_spin_orbit_eV": 2.12, "least_direct_gap_with_spin_orbit_eV": 2.12, "dimensions_of_bonding": 3, "is_polar": false, "nearest_neighbours_Å": {"U–O": 1.96, "Ca–O": 2.26}, "neighbours": {"Ca1": "7 O (4 at 2.26 to 2.35 and 3 at 2.68 to 2.92 Å)", "Ca2": "7 O at 2.31 to 2.72 Å", "U1 and U2": "6 O at 1.96 to 2.23 Å [UO₆ octahedron, uneven bonds, angles 81 to 99°]", "O1 and O5": "1 U at 2.02 to 2.11 Å and 3 Ca (2 at 2.26 to 2.34 and 1 at 2.72 to 2.92 Å)", "O2": "1 U at 1.96 Å and 3 Ca (1 at 2.31, 1 at 2.68 and 1 at 2.72 Å)", "O3": "2 U at 2.20 and 2.23 Å and 2 Ca at 2.35 and 2.39 Å", "O4": "1 U at 2.01 Å and 3 Ca (1 at 2.34, 1 at 2.45 and 1 at 2.63 Å)"}, "shortest_distances_of_other_pairs_Å": {"Ca–U": 3.46, "Ca–Ca": 3.51, "U–U": 3.95}, "lowest_mixture_of_other_formulas": [{"formula": "Ca3UO6", "space_group": "R-3", "share_of_atoms": 0.625, "formation_energy_eV_per_atom": -3.422, "structure_is_from": "the Materials Project"}, {"formula": "CaUO4", "space_group": "R-3m", "share_of_atoms": 0.375, "formation_energy_eV_per_atom": -3.479, "structure_is_from": "the Materials Project"}], "energy_above_that_mixture_meV_per_atom": 26}, "measured": ["Measured: density 5.55 g/cm³ (294.65 K)."], "notes_on_the_results": {"notes": ["Through its 7 O, Ca1 shares edges with 5 Ca and 3 U, and corners with 3 Ca and 2 U. Through its 7 O, Ca2 shares edges with 6 Ca and 3 U, and corners with 1 Ca and 2 U. Through its 6 O, each U shares edges with 6 Ca, and corners with 4 Ca and 2 U (U–O–U 126°).", "The relaxed crystal is itself among the listed phases, one from the Materials Project, and the Materials Project or the COD lists a sample in its space group.", "No moments survive from a start with parallel spins.", "The band gap is indirect, from the zone-boundary point k = (0.5, 0.5, −0.5) to the zone-boundary point k = (0, 0.5, 0.5). The least direct gap lies at the zone-boundary point k = (0.5, 0.5, −0.5). Here k is in the reciprocal axes of the conventional cell."]}, "run_times": {"relaxation_and_ground_state": ["The learned potential PET-OMat, first guess at the structure, which DFT may not use (32 atoms): 8 s on 4 vCPUs (AMD EPYC).", "r²SCAN single point, 2 runs (32 atoms): 14 s (24 k-points, spin-polarised) and 16 s (96 k-points) on 16 vCPUs (AMD EPYC).", "r²SCAN single point (32 atoms, 12 k-points): 19 s on 4 vCPUs (AMD EPYC).", "r²SCAN relaxation (32 atoms, 24 k-points, 8 steps): 69 s on 16 vCPUs (AMD EPYC).", "r²SCAN single point with band energies, 3 runs (32 atoms, 24 k-points): from 16 s (bands at 10 k-points) to 26 s (bands at 77 k-points) on 16 vCPUs (AMD EPYC), summing to 59 s.", "r²SCAN+SOC single point with band energies, 2 runs (32 atoms, 12 k-points): 23 s (bands at 13 k-points) and 29 s (with a search for the band edges over many further k-points) on 16 vCPUs (AMD EPYC).", "Together these used 58 vCPU-minutes."]}}